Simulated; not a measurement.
{"material": "amorphous In₅₇Sn₄₃ oxide", "family": "amorphous oxide semiconductors", "design": {"base": "In", "second": "Sn", "second_percent": 43, "third": null, "third_percent": 0, "fourth": null, "fourth_percent": 0}, "nominal_atomic_percent": {"In": 20.99, "O": 63.17, "Sn": 15.84}, "method": "One cell of this glass, which learned potentials quenched from the melt and DFT then relaxed. One cell's values scatter about the glass's. Springs kept the hot anions from pairing. So fast a quench leaves more disorder than a real glass has, and the composition may really crystallise or unmix. VASP then calculated the cells in r²SCAN+rVV10 at one k-point, without spin. A cell counts as relaxed if no force is over 0.15 eV/Å. A learned potential proposes how the ions follow a strain or a field, and directions in which it slides are pinned. That can leave one cell's modulus a fifth too high. The moduli are Voigt's averages, an upper bound. Neighbours are counted within 1.32 times the cation's usual distance to its three nearest anions, and their means are over the cations. The mean bond length averages each kind of bond's median. The formation energy is from the elements' crystals and molecules, whose runs had their own cutoff and k-meshes, with no correction. The electrons' responses are plain r²SCAN's. The spectrum is of independent electrons on a finer mesh, with the empty bands raised by HSE06's shift. Tauc's line is fitted where α is 30,000 to 200,000 per cm, and no gap is given where it ends well below the cells' lowest transitions. The index is at 633 nm, from ε∞ in a finite field, with that spectrum's dispersion.", "check_against_measurements": {"summary": "Against measurements on dense films and bulk glasses of oxides and oxynitrides, this method's mean error, and its root-mean-square error in a change, were: density 1% low and 5% (45 cases); Young's modulus 18% low and 21% (29 cases); index 1% high and 3% (34 cases); dielectric constant κ 3% low and 37% (76 cases); Tauc gap 13% low and 23% (31 cases, and 1 with no value). Over amorphous materials of all sorts, they were 1% high and 2% for 50 bond lengths, and 1% high and 13% for 53 coordination numbers. No formation energy or thermal conductivity was compared.", "properties": {"density": {"bar": "met", "least_change_taken_as_resolved": "12%"}, "Young's modulus": {"bar": "missed, with an error in a change of 21% (23% among films), against a bar of 11% and 64% for predicting no change", "least_change_taken_as_resolved": "26%"}, "refractive index": {"bar": "missed, with an error in a change of 4.1% among films, against a bar of 3.5% and 19% for predicting no change", "least_change_taken_as_resolved": "7%"}, "dielectric constant κ": {"bar": "missed, with an error in a change of 37% (45% among films), against a bar of 15% and 90% for predicting no change", "least_change_taken_as_resolved": "57%"}, "mean bond length": {"bar": "missed, with an error in a change of 2.7% among films, against a bar of 2% and 22% for predicting no change", "least_change_taken_as_resolved": "4%"}, "mean coordination number": {"bar": "missed, with an error in a change of 13% (15% among films), against a bar of 10% and 69% for predicting no change", "least_change_taken_as_resolved": "17%"}}}, "atoms_in_the_cell": {"In": 22, "O": 65, "Sn": 16}, "density_g_per_cm3": 6.798, "youngs_modulus_gpa": 120.328, "mean_coordination": 5.789, "mean_bond_length_angstrom": 2.113, "formation_energy_ev_per_atom": -1.766, "bulk_modulus_gpa": 119.459, "shear_modulus_gpa": 45.164, "failures": [], "structure_from_the_learned_potential": {"cubic_cell_side_angstrom": 11.043, "positions_angstrom": {"In": [[4.894, 6.344, 9.872], [0.252, 6.857, 7.203], [8.492, 9.788, 0.878], [10.271, 5.214, 10.507], [6.665, 3.167, 3.418], [3.372, 3.589, 4.589], [3.409, 10.44, 3.758], [5.407, 0.587, 1.564], [8.763, 5.246, 4.976], [5.928, 10.924, 5.676], [7.559, 5.325, 8.22], [10.615, 10.953, 6.709], [2.115, 3.56, 10.419], [8.168, 0.617, 8.673], [6.0, 2.986, 6.872], [0.444, 9.249, 3.501], [2.731, 1.382, 7.159], [7.699, 6.332, 1.163], [6.884, 3.031, 10.765], [2.979, 9.306, 6.924], [5.91, 7.106, 6.309], [10.473, 1.436, 10.904]], "O": [[0.966, 2.456, 6.553], [5.76, 6.358, 2.066], [9.76, 6.81, 5.841], [8.391, 1.546, 10.501], [10.58, 4.45, 3.871], [7.272, 6.637, 9.881], [3.648, 10.468, 0.999], [3.877, 3.272, 6.644], [7.276, 8.333, 1.769], [9.834, 6.074, 1.663], [0.574, 4.431, 1.009], [1.463, 10.718, 7.298], [1.571, 1.218, 0.258], [4.723, 7.214, 4.67], [2.398, 8.901, 4.897], [5.212, 0.594, 10.4], [4.884, 4.23, 3.459], [2.3, 7.335, 7.346], [5.556, 4.709, 0.0], [5.486, 10.04, 3.716], [8.652, 2.41, 3.401], [7.918, 10.436, 5.067], [3.21, 4.911, 9.324], [9.562, 3.59, 6.15], [1.188, 8.412, 1.386], [2.641, 5.619, 2.685], [2.753, 1.983, 9.142], [6.092, 2.545, 1.538], [10.315, 0.882, 4.829], [2.726, 5.423, 5.421], [3.845, 1.325, 2.909], [9.937, 1.444, 8.021], [0.974, 4.945, 7.594], [10.516, 8.123, 8.638], [9.583, 5.086, 8.55], [3.466, 6.525, 0.397], [8.861, 9.859, 7.537], [6.906, 3.385, 8.666], [3.122, 3.299, 1.159], [10.567, 9.259, 5.434], [3.698, 10.649, 8.45], [0.085, 3.216, 9.798], [6.328, 0.621, 7.697], [0.804, 7.161, 3.629], [4.966, 6.0, 7.775], [9.755, 9.99, 2.609], [5.328, 9.094, 7.06], [7.952, 4.856, 3.08], [2.075, 9.423, 10.158], [7.39, 9.835, 9.777], [6.974, 4.948, 6.202], [1.681, 2.687, 3.92], [7.748, 7.472, 7.394], [10.741, 2.11, 1.866], [4.776, 8.494, 10.121], [7.442, 0.167, 1.983], [8.549, 4.271, 0.415], [3.757, 8.338, 2.597], [7.308, 7.63, 4.702], [0.704, 6.663, 10.654], [9.28, 8.042, 10.933], [3.806, 0.174, 5.77], [6.245, 1.973, 5.113], [10.205, 10.423, 10.636], [1.519, 10.973, 3.074]], "Sn": [[2.796, 7.045, 4.144], [3.259, 8.514, 0.614], [8.496, 8.278, 9.07], [0.236, 8.66, 10.52], [10.924, 2.752, 4.851], [10.66, 3.395, 7.832], [3.001, 5.323, 7.419], [1.936, 1.726, 2.173], [8.71, 8.621, 5.783], [8.774, 0.411, 3.531], [3.056, 0.308, 10.245], [0.871, 6.329, 1.737], [4.314, 4.961, 1.622], [9.698, 3.931, 2.146], [5.516, 10.068, 8.981], [5.849, 8.08, 3.171]]}}, "structure_relaxed_by_dft": {"cubic_cell_side_angstrom": 11.011, "positions_angstrom": {"In": [[4.867, 6.309, 9.811], [0.273, 6.837, 7.174], [8.472, 9.787, 0.874], [10.212, 5.223, 10.48], [6.652, 3.273, 3.391], [3.688, 3.029, 4.562], [3.371, 10.354, 3.698], [5.421, 0.574, 1.627], [8.774, 5.247, 4.974], [5.875, 10.908, 5.619], [7.526, 5.319, 8.189], [10.594, 10.964, 6.679], [2.108, 3.607, 10.385], [8.136, 0.627, 8.654], [5.998, 2.932, 6.912], [0.448, 9.195, 3.491], [2.712, 1.332, 7.214], [7.676, 6.348, 1.145], [6.843, 3.002, 10.75], [2.97, 9.26, 6.875], [5.891, 7.067, 6.268], [10.442, 1.44, 10.867]], "O": [[0.971, 2.4, 6.591], [5.746, 6.333, 2.042], [9.719, 6.832, 5.845], [8.359, 1.522, 10.496], [10.563, 4.47, 3.858], [7.258, 6.62, 9.861], [3.654, 10.462, 1.052], [3.882, 3.17, 6.709], [7.216, 8.353, 1.726], [9.789, 6.096, 1.648], [0.527, 4.401, 1.04], [1.443, 10.631, 7.33], [1.533, 1.165, 0.292], [4.687, 7.234, 4.657], [2.376, 8.835, 4.859], [5.222, 0.586, 10.382], [4.842, 4.262, 3.451], [2.342, 7.25, 7.191], [5.493, 4.66, 10.983], [5.47, 10.063, 3.642], [8.579, 2.452, 3.429], [7.888, 10.495, 5.057], [3.17, 4.919, 9.237], [9.564, 3.585, 6.129], [1.178, 8.392, 1.406], [2.619, 5.676, 2.612], [2.76, 1.99, 9.179], [6.039, 2.543, 1.557], [10.32, 0.948, 4.81], [2.847, 5.202, 5.324], [3.808, 1.369, 2.982], [9.904, 1.456, 8.028], [0.973, 4.91, 7.502], [10.511, 8.097, 8.617], [9.555, 5.093, 8.515], [3.462, 6.503, 0.351], [8.841, 9.844, 7.519], [6.95, 3.358, 8.661], [3.077, 3.275, 1.159], [10.513, 9.285, 5.39], [3.678, 10.628, 8.437], [0.084, 3.225, 9.783], [6.311, 0.676, 7.623], [0.763, 7.098, 3.669], [4.996, 5.925, 7.732], [9.728, 9.956, 2.607], [5.312, 9.086, 7.021], [7.947, 4.921, 3.074], [2.086, 9.401, 10.157], [7.367, 9.811, 9.731], [6.976, 4.901, 6.165], [1.731, 2.752, 3.912], [7.697, 7.473, 7.37], [10.66, 2.075, 1.9], [4.773, 8.473, 10.085], [7.466, 0.217, 1.982], [8.506, 4.251, 0.425], [3.762, 8.323, 2.57], [7.27, 7.673, 4.669], [0.715, 6.635, 10.63], [9.255, 8.022, 10.904], [3.749, 0.187, 5.718], [5.929, 2.069, 5.029], [10.18, 10.395, 10.594], [1.494, 10.954, 3.07]], "Sn": [[2.751, 6.9, 4.222], [3.265, 8.483, 0.613], [8.487, 8.258, 9.034], [0.241, 8.636, 10.507], [10.99, 2.806, 4.865], [10.624, 3.394, 7.826], [3.022, 5.194, 7.299], [1.871, 1.749, 2.183], [8.669, 8.643, 5.763], [8.803, 0.46, 3.512], [3.067, 0.322, 10.266], [0.845, 6.309, 1.76], [4.277, 4.945, 1.619], [9.656, 3.924, 2.151], [5.497, 10.039, 8.946], [5.806, 8.064, 3.134]]}}, "run_times": ["melt and quench on the learned potential PET-MAD-S 1.6 (with VASP's single points, to correct its pressure), 5 runs (98 to 103 atoms): 2,922 to 6,776 s each on 16 vCPUs (AMD EPYC, Intel Xeon).", "r²SCAN+rVV10 relaxation in VASP, 6 runs (98 to 103 atoms): 561 to 5,392 s each on 16 vCPUs (AMD EPYC, Intel Xeon).", "r²SCAN response to a field in VASP, 4 runs (98 to 103 atoms): 1,830 to 4,574 s each on 16 vCPUs (AMD EPYC, Intel Xeon).", "r²SCAN+rVV10 force constants in VASP, 4 runs (98 to 103 atoms): 795 to 1,010 s each on 16 vCPUs (Intel Xeon).", "r²SCAN+rVV10 elastic constants in VASP, 6 runs (98 to 103 atoms): 1,243 to 3,330 s each on 16 vCPUs (AMD EPYC, Intel Xeon).", "HSE06 levels in VASP, 4 runs (98 to 103 atoms): 258 to 486 s each on 16 vCPUs (AMD EPYC, Intel Xeon).", "r²SCAN optical spectrum in VASP, 4 runs (98 to 103 atoms): 1,224 to 2,315 s each on 16 vCPUs (AMD EPYC, Intel Xeon).", "melt and quench on the learned potential PET-MAD-S 1.6 (98 atoms): 10,364 s on 4 vCPUs (Intel Xeon)."]}